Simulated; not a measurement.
{"formula": "KNaRuO4", "space_group": "P2_1/m", "property": "effective masses", "method": {"name": "r²SCAN without spin–orbit coupling or phonons, as the bare bands' conductivity masses, averaged over each edge's carriers at 300 K", "program": "The DFT code and BoltzTraP2 26.3.1"}, "notes": ["A carrier's mass is the harmonic mean over directions.", "The distance to the next band is the least at one k-point, among the states within 0.1 eV of the edge.", "The masses are averaged over magnetic domains.", "The moments are held in their order, which a real crystal may have lost at 300 K. Another order, even of nearly the same energy, can halve or double a heavy mass.", "Values are capped at 50 mₑ. A heavier mass is only rough, and the interpolation's noise can make it far too light.", "The remaining notes are on the crystal's structure and ground state.", "r²SCAN can choose the wrong magnetic order, or give one to a crystal that really has none."], "caution": "Some of these results are doubtful; see the notes after them.", "values": {"electron_mass_mₑ": 26, "electron_masses_by_direction_mₑ": {"along a": 20, "along b": 21, "normal to the ab plane": "over 50"}, "electron_density_of_states_mass_mₑ": 16, "effective_density_of_conduction_states_at_300_K_per_cm3": 1.6e+21, "distance_to_the_next_conduction_band_of_its_spin_eV": 0.0, "hole_mass_mₑ": "over 50", "hole_masses_by_direction_mₑ": {"at 7° from c": "over 50", "along b": "over 50", "at 7° from the normal to the bc plane": "over 50"}, "hole_density_of_states_mass_mₑ": 21, "effective_density_of_valence_states_at_300_K_per_cm3": 2.4e+21, "distance_to_the_next_valence_band_of_its_spin_eV": 0.05}, "structure": {"cell": {"a": 5.971, "b": 5.932, "c": 7.096, "beta": 107.22}, "sites": [["K", "2e", 0.2294, 0.25, 0.4459], ["Na", "2e", 0.3144, 0.25, 0.961], ["Ru", "2e", 0.77, 0.25, 0.833], ["O", "2e", 0.9502, 0.25, 0.0781], ["O", "2e", 0.9409, 0.25, 0.6683], ["O", "4f", 0.4342, 0.5219, 0.2121]], "relaxed_in": "r²SCAN", "starting_structure": "a calculated one from the Alexandria database"}, "ground_state": {"method": "r²SCAN", "program": "dft", "energy_above_hull_meV_per_atom": 74, "magnetic_order": "antiferromagnetic"}, "notes_on_the_results": {"notes": ["Electrons: 20.3 mₑ along a, 20.6 along b and 53 normal to the ab plane, with a harmonic mean of 25.7. Their density-of-states mass, with all bands and valleys, is 16.0 mₑ. At the edge's own wavevector, the next band of its spin lies 0.08 eV higher. Among the states within 0.1 eV of the edge, that vertical distance falls to zero.", "Holes: 62 mₑ at 7° from c, 70 along b and 120 at 7° from the normal to the bc plane, with a harmonic mean of 78. Their density-of-states mass, with all bands and valleys, is 21.1 mₑ. At the edge's own wavevector, the next band of its spin lies 0.07 eV lower. Among the states within 0.1 eV of the edge, that vertical distance falls to about 0.05 eV.", "The gap of these bands, 1.30 eV, is well under HSE06's, 2.63, so their edges may be other states than the real ones, or have other shapes.", "The magnetic cell is twice as large as the crystal's primitive cell. That folds the bands, so the next band can be the same one, brought from another wavevector.", "The remaining notes are on the crystal's structure and ground state.", "Without a U, the gap in r²SCAN of a compound with moments on an open d shell can be several times too narrow.", "The ground state leaves out spin–orbit coupling, which is strong on Ru, and can change or remove the moments, and with them the order and any gap."], "on_the_method": {"known_error": "We have no test on magnets or on bands as narrow as its electrons' and holes', whose masses depend strongly on the functional, and whose real carriers often hop as small polarons."}}, "run_times": {"this_property": ["r²SCAN single point with band energies, 5 runs (28 atoms, 100 k-points, spin-polarised): from 39 s (bands at 1 k-point) to 3.0 min (bands at 320 k-points) on 16 vCPUs (Intel Xeon), summing to 9.4 min.", "BoltzTraP2, band interpolation and Boltzmann transport (28 atoms, 16 bands, 246 irreducible k-points): 5 s on 4 vCPUs (AMD EPYC).", "Together these used 2.5 vCPU-hours."]}}